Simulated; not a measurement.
{"formula": "CsNpWO6", "space_group": "Imma", "property": "refractive index and optical absorption", "method": {"name": "r²SCAN by independent particles, moved to HSE06's gap, without excitons, local fields, phonons or spin–orbit coupling", "program": "dft", "known_error": "In our test on PbTe, whose gap spin–orbit coupling nearly closes, this method falsely made it a solar cell of 28% efficiency."}, "notes": ["Spin–orbit coupling, which is left out, splits a partly filled f shell, and may change the gap and this spectrum markedly.", "The onsets share the error of HSE06's gap. We have no test on such magnets, and in our tests on four magnetic dioxides of actinides HSE06 missed the measured gap by 0.3 eV on average.", "Coordinates of k are in the reciprocal axes of the conventional cell.", "The remaining notes are on the crystal's structure and ground state.", "A partly filled 5f shell has several states in r²SCAN, and a calculation can end in one that is up to 0.1 eV per atom above the lowest, with another gap and another ranking of the magnetic orders.", "The ground state's moments on neptunium are the spins alone, without the orbital moments that spin–orbit coupling brings. The real moments on neptunium, and their order, may be quite different, or they may vanish.", "r²SCAN puts the filled 5f levels of neptunium too high and the empty ones too low, so the real gap may be much wider than r²SCAN's, as it was by 1.5 to 2 eV in our tests of three dioxides.", "The ground state's two gaps alone don't show whether spin–orbit coupling has inverted the bands.", "With spin–orbit coupling a gap in r²SCAN is usually too narrow, unless the bands are inverted, so it needn't be nearer the real one than the gap without.", "r²SCAN can choose the wrong magnetic order, or give one to a crystal that really has none."], "caution": "Some of these results are doubtful; see the notes after them.", "structure": {"cell": {"a": 7.41, "b": 7.811, "c": 10.816}, "sites": [["Cs", "4e", 0, 0.25, 0.6147], ["Np", "4a", 0, 0, 0], ["W", "4c", 0.25, 0.25, 0.25], ["O", "4e", 0, 0.25, 0.2968], ["O", "4e", 0, 0.25, 0.9284], ["O", "16j", 0.2026, 0.0769, 0.13]], "relaxed_in": "r²SCAN", "starting_structure": "a calculated one from the Alexandria database"}, "values": {"refractive_index_at_long_wavelengths": 2.16, "electronic_permittivity": 4.65, "refractive_index_at_589_nm": 2.35, "refractive_index_at_589_nm_by_polarisation": {"along a": 2.34, "along b": 2.3, "along c": 2.42}, "birefringence_at_long_wavelengths": 0.032, "birefringence_at_589_nm": 0.119, "abbe_number": null, "onset_of_direct_absorption_at_1_per_μm_eV": 2.24, "onset_above_band_gap_eV": 0.15, "onset_of_direct_absorption_at_10_per_μm_eV": 2.56, "direct_absorption_at_589_nm_per_μm": 0, "efficiency_of_an_ideal_solar_cell_0.5_μm_thick_by_direct_absorption_percent": 15.4}, "ground_state": {"method": "r²SCAN", "program": "dft", "energy_above_hull_meV_per_atom": 39, "magnetic_order": "ferromagnetic", "kind_of_order_is_decided_in_this_method": false}, "notes_on_the_results": {"notes": ["Spin–orbit coupling takes much of r²SCAN's gap, so this spectrum, which lacks it, may be far from the real one.", "Every transition is moved up by 1.72 eV, which makes the least direct gap 2.21 eV, as in HSE06. The band gap in HSE06 is 2.08 eV, and without phonons nothing is absorbed between the two.", "The transition across r²SCAN's least direct gap, at the zone-boundary point k = (0, 0.5, 0.5), is weak: its Kane energy 2|p|²/m is 0.06 eV, as a mean over polarisations (0.00 along a, 0.03 along b and 0.14 along c). The first transition at that point whose mean Kane energy is 1 eV or more lies 2.69 eV higher.", "Some polarisation reaches 1 per μm at 2.21 eV, and at 2.50 eV all of them do, a spread of 0.29 eV. By axis, it is first reached at 2.44 eV along a, 2.50 eV along b and 2.21 eV along c.", "Up to 9 eV, the mean ε₂, smoothed by 0.1 eV, has peaks of 2.5 at 2.7 eV and 5.5 at 6.3 eV.", "The mean index rises by 0.3588 from 656 to 486 nm, for an Abbe number of 3.8, which doesn't count, since the crystal absorbs at or near those wavelengths.", "Sunlight (AM1.5G) offers 12.8 mA/cm² above the band gap of 2.08 eV, of which a film 500 nm thick on a mirror, with no reflection at its front, absorbs 9.4 by direct transitions. With only the radiative loss of a perfect absorber with that gap, a film's efficiency would be 15.4%. That is as uncertain as the absorption near the edge.", "The shift exceeds the gap that it corrects, so the strength of the absorption near the edge is uncertain. Where that absorption is strong, the index is uncertain too, even at long wavelengths. In a magnet one shift for all transitions is crude, and those within an ion's own shell, which colour many such crystals, are missing. With Np, spin–orbit coupling could lower the edge by anything from almost nothing to about 1.2 eV, and no value from this spectrum is corrected for that. If p, d or f levels of Np and W form a band edge, spin–orbit coupling mixes them, which can brighten a weak or forbidden transition, though not one that parity forbids, and can shrink the spread between polarisations. r²SCAN misplaces the f levels of Np, so the transitions from or to them are unreliable.", "The remaining notes are on the crystal's structure and ground state.", "The magnetic order is undecided, since the lowest states are too close to rank with confidence.", "The gap depends on the order: in r²SCAN and on the same k-points, another state, with opposed spins and no net moment, has a gap that is 0.32 eV wider."]}, "run_times": {"this_property": ["HSE06 single point with band energies, 2 runs (18 atoms, 3×3×3 k-mesh, bands at 7 k-points, spin-polarised): 5.4 to 7.2 min each on 16 vCPUs (Intel Xeon).", "PBEsol+U single point, 2 runs (18 atoms, 2×2×2 k-mesh, spin-polarised): 19 to 97 s each on 4 vCPUs (Intel Xeon).", "PBEsol+U search for the lowest filling of the orbitals (18 atoms, 2×2×2 k-mesh, spin-polarised, light settings): 2.1 min on 4 vCPUs (Intel Xeon).", "r²SCAN single point with independent-particle optics, 2 runs (18 atoms, 128 k-points, spin-polarised): 54 s (1 k-point for the optics, 56 empty bands) and 5.3 min (97 empty bands, k·p interpolation between the k-points) on 16 vCPUs.", "Together these used 5.3 vCPU-hours."]}}